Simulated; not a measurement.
{"formula": "KGeON", "space_group": "Pca2_1", "property": "spin–orbit splittings at the band edges", "method": {"name": "r²SCAN with spin–orbit coupling", "program": "dft", "known_error": "In our tests on 11 semiconductors with no atom heavier than tellurium, r²SCAN's split-off energies were typically 5% under the measured ones (in Carrier and Wei, arXiv:cond-mat/0403409), while its gaps are usually too narrow, and its spin splittings have had only one test against measurement (Sakano et al., arXiv:1205.3005)."}, "notes": ["The bands, and so the gap, were made self-consistent with spin–orbit coupling, with no atom moved.", "Coordinates of k are in the reciprocal axes of the conventional cell.", "The remaining notes are on the crystal's structure and ground state.", "The gap in r²SCAN is typically 20 to 30% too narrow, by our tests."], "structure": {"cell": {"a": 5.744, "b": 8.073, "c": 5.23}, "sites": [["K", "4a", 0.0461, 0.1372, 0], ["Ge", "4a", 0.091, 0.5949, 0.0302], ["O", "4a", 0.0295, 0.8044, 0.9964], ["N", "4a", 0.127, 0.5413, 0.3748]], "relaxed_in": "r²SCAN", "starting_structure": "a calculated one from the Materials Project"}, "values": {"r²SCAN_gap_without_the_coupling_eV": 3.48, "r²SCAN_gap_with_the_coupling_eV": 3.48, "valence_top_at": "near k = (0.08, 0, 0)", "conduction_bottom_at": "Γ", "valence_spin_splitting_meV": 4, "conduction_spin_splitting_meV": 0, "conduction_spin_splitting_coefficient_α_eV_Å": "under 0.05"}, "ground_state": {"method": "r²SCAN", "program": "dft", "energy_above_hull_meV_per_atom": 0, "magnetic_order": "none"}, "notes_on_the_results": {"notes": ["Without the coupling, neither edge is a threefold level that lies clear of the other bands, so no split-off energy is given.", "Spins at the valence edge: the band's two branches lie 3.6 meV apart. The edge lies 0.091 Å⁻¹ from Γ, where time reversal makes them meet, and 7.0 meV higher than the band there. That is more than the splitting, so the edge has been moved by something else, and no linear coefficient describes it.", "Spins at the conduction edge: the band's two branches lie within 1 meV of each other. Near Γ they have no splitting that is linear in k, or one with a coefficient under 0.05 eV Å."]}, "run_times": {"this_property": ["r²SCAN+SOC single point with band energies (16 atoms, 36 k-points, with a search for the band edges over many further k-points): 41 s on 16 vCPUs (AMD EPYC)."]}}